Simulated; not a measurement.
{"formula": "RbK2PaS4", "space_group": "P2/m", "property": "band gap", "method": {"name": "HSE06, without phonons or spin–orbit coupling, but for the values that name the coupling", "program": "dft", "known_error": "In our three tests on gaps that end in an empty f level, HSE06 without spin–orbit coupling lay 0 to 1.1 eV above the measured optical gap."}, "notes": ["The change that spin–orbit coupling makes to the gap is from HSE06 made self-consistent with it.", "Coordinates of k are in the reciprocal axes of the conventional cell.", "The remaining notes are on the crystal's structure and ground state.", "Few compounds of Pa have been made, so a missing competing phase is likelier than usual."], "structure": {"cell": {"a": 7.571, "b": 4.209, "c": 7.849, "beta": 109.72}, "sites": [["Rb", "1a", 0, 0, 0], ["K", "1e", 0.5, 0.5, 0], ["K", "1g", 0.5, 0, 0.5], ["Pa", "1f", 0, 0.5, 0.5], ["S", "2m", 0.2063, 0, 0.7003], ["S", "2n", 0.2079, 0.5, 0.305]], "relaxed_in": "r²SCAN+rVV10", "starting_structure": "a calculated one from the Alexandria database"}, "values": {"band_gap_eV": 2.74, "gap_type": "indirect", "valence_top_at": "zone-boundary point k = (0.5, 0, −0.5)", "conduction_bottom_at": "zone-boundary point k = (0.5, 0.5, 0)", "least_direct_gap_eV": 2.95, "least_direct_gap_at": "zone-boundary point k = (0, 0.5, 0)", "band_gap_with_spin_orbit_eV": 2.52, "least_direct_gap_with_spin_orbit_eV": 2.74}, "ground_state": {"method": "r²SCAN+rVV10", "program": "dft", "energy_above_hull_meV_per_atom": 54, "band_gap_eV": 1.75, "band_gap_with_spin_orbit_eV": 1.51, "magnetic_order": "none"}, "run_times": {"this_property": ["HSE06 single point with band energies (8 atoms, 48 k-points, bands at 5 k-points): 45 s on 16 vCPUs (AMD EPYC).", "HSE06 single point (8 atoms, 16 k-points): 23 s on 16 vCPUs (Intel Xeon).", "HSE06+SOC single point (8 atoms, 16 k-points): 96 s on 16 vCPUs (Intel Xeon).", "Together these used 44 vCPU-minutes."]}}